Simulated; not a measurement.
{"formula": "Cd2Ge2As3P", "space_group": "C2", "property": "Seebeck coefficient against doping and temperature", "of": {"carriers": "holes"}, "method": {"name": "Boltzmann equation at a constant relaxation time, on r²SCAN's bands with spin–orbit coupling and without rVV10", "program": "The DFT code and BoltzTraP2 26.3.1", "known_error": "In our tests on 18 doped crystals with gaps under 1 eV in r²SCAN, it missed 76 measured coefficients by 24 μV/K in the median, and nine in ten by under 100."}, "notes": ["BoltzTraP2 interpolated the bands from 370 k-points that symmetry leaves distinct, and misses further points near the edges by about 2 meV.", "Each mass is that of one parabolic band with as many holes and the same conductivity or Seebeck coefficient. Those are of the holes alone, and count the undoped crystal's own among them.", "The values without an axis are for grains of all orientations side by side. In so low a symmetry the axes are the conductivity's principal ones, which are found anew at each doping and temperature.", "While one sign of carrier conducts, the coefficient depends on how the relaxation time changes with energy, and not on its length. The second set of values has scattering in proportion to the density of states, which in doped crystals missed measurements by more, nearly always falling short, and sometimes had the wrong sign.", "Doping only moves the Fermi level in the static crystal's bands, which is crude at 10²¹ per cm³. Phonon drag and polarons are left out, and whether the crystal can be so doped or so heated isn't calculated."], "caution": "Some of these results are doubtful; see the notes after them.", "values": {"net_doping_per_cm3": [1e+18, 1e+19, 1e+20, 1e+21], "seebeck_coefficient_microvolt_per_K": {"300 K": [329, 175, 95, 41], "600 K": [475, 318, 175, 80], "900 K": [19, 390, 241, 111]}, "seebeck_coefficient_with_scattering_by_density_of_states_microvolt_per_K": {"300 K": [218, 61, 19, 5], "600 K": [38, 164, 52, 11], "900 K": [-268, -60, 89, 21]}, "seebeck_coefficient_by_axis_microvolt_per_K": {"best conducting": {"300 K": [297, 142, 84, 43], "600 K": [445, 287, 160, 81], "900 K": [15, 369, 227, 113]}, "second": {"300 K": [375, 212, 99, 39], "600 K": [500, 344, 188, 76], "900 K": [21, 406, 252, 108]}, "third": {"300 K": [379, 209, 104, 42], "600 K": [501, 342, 181, 81], "900 K": [22, 402, 246, 114]}}, "conductivity_over_relaxation_time_1e18_per_ohm_m_s": {"300 K": [0.12, 0.98, 6.7, 46], "600 K": [0.08, 0.74, 6.2, 44], "900 K": [0.2, 0.62, 5.4, 40]}, "conductivity_over_relaxation_time_by_axis_1e18_per_ohm_m_s": {"best conducting": {"300 K": [0.22, 1.5, 7.8, 51], "600 K": [0.11, 0.98, 7.0, 48], "900 K": [0.23, 0.73, 6.0, 44]}, "second": {"300 K": [0.073, 0.7, 6.4, 44], "600 K": [0.066, 0.63, 5.8, 42], "900 K": [0.18, 0.57, 5.2, 39]}, "third": {"300 K": [0.071, 0.7, 6.0, 43], "600 K": [0.065, 0.62, 5.8, 41], "900 K": [0.18, 0.55, 5.1, 38]}}, "undoped_seebeck_coefficient_microvolt_per_K": {"300 K": -459, "600 K": -259, "900 K": -174}, "undoped_seebeck_coefficient_with_scattering_by_density_of_states_microvolt_per_K": {"300 K": -701, "600 K": -350, "900 K": -224}, "undoped_seebeck_coefficient_by_axis_microvolt_per_K": {"best conducting": {"300 K": -338, "600 K": -242, "900 K": -173}, "second": {"300 K": -558, "600 K": -270, "900 K": -175}, "third": {"300 K": -555, "600 K": -269, "900 K": -176}}, "undoped_conductivity_over_relaxation_time_1e18_per_ohm_m_s": {"300 K": 0.00019, "600 K": 0.035, "900 K": 0.27}, "undoped_conductivity_over_relaxation_time_by_axis_1e18_per_ohm_m_s": {"best conducting": {"300 K": 0.00025, "600 K": 0.043, "900 K": 0.32}, "second": {"300 K": 0.00016, "600 K": 0.032, "900 K": 0.25}, "third": {"300 K": 0.00015, "600 K": 0.031, "900 K": 0.24}}, "undoped_carriers_of_each_sign_per_cm3": {"300 K": 270000000000000.0, "600 K": 6.6e+16, "900 K": 6.3e+17}, "fermi_level_below_the_valence_band_top_eV": {"300 K": [-0.03, 0.04, 0.16, 0.39], "600 K": [-0.15, -0.02, 0.13, 0.37], "900 K": [-0.29, -0.13, 0.07, 0.34]}, "conductivity_mass_in_electron_masses": {"300 K": [0.23, 0.29, 0.42, 0.62], "600 K": [0.36, 0.38, 0.46, 0.64], "900 K": [0.47, 0.47, 0.52, 0.7]}, "seebeck_mass_in_electron_masses": {"300 K": [0.28, 0.36, 0.73, 1.4], "600 K": [0.55, 0.59, 0.83, 1.4], "900 K": [0.82, 0.84, 0.98, 1.4]}, "highest_power_factor_over_relaxation_time_1e10_W_per_m_K2_s": {"300 K": 7.9, "600 K": 28, "900 K": 50}, "doping_at_that_power_factor_per_cm3": {"300 K": 1e+21, "600 K": 9e+20, "900 K": 8e+20}, "seebeck_coefficient_at_that_power_factor_microvolt_per_K": {"300 K": 41, "600 K": 83, "900 K": 121}, "with_a_coefficient_of_at_least_100_microvolt_per_K": {"highest_power_factor_over_relaxation_time_1e10_W_per_m_K2_s": {"300 K": 5.7, "600 K": 27}, "doping_at_that_power_factor_per_cm3": {"300 K": 8e+19, "600 K": 5e+20}, "seebeck_coefficient_at_that_power_factor_microvolt_per_K": {"300 K": 100, "600 K": 101}}, "gap_of_these_bands_eV": 0.42}, "structure": {"cell": {"a": 12.538, "b": 5.921, "c": 5.879, "beta": 117.47}, "sites": [["Cd", "4c", 0.1205, 0, 0.8608], ["Ge", "4c", 0.1236, 0.5125, 0.3781], ["As", "2a", 0, 0.2878, 0], ["As", "4c", 0.2505, 0.2608, 0.7244], ["P", "2b", 0, 0.7225, 0.5]], "relaxed_in": "r²SCAN+rVV10", "starting_structure": "a calculated one from the Open Quantum Materials Database"}, "ground_state": {"method": "r²SCAN+rVV10", "program": "dft", "energy_above_hull_meV_per_atom": 2, "magnetic_order": "none"}, "notes_on_the_results": {"notes": ["The undoped crystal's own electrons and holes change the coefficient by 10 μV/K or more up to 10¹⁸ per cm³ at 600 K and up to 10¹⁹ at 900 K, and the second set's often at heavier doping and lower temperature too. Those values hang on the gap, and on giving electrons and holes the same relaxation time. r²SCAN usually makes a gap too narrow. HSE06 gives these bands a gap of 0.83 eV.", "The bands have a gap of 0.42 eV, against a gap of 0.45 eV without spin–orbit coupling.", "Within 0.3 eV of their top, the valence bands have maxima at Γ (one valley) and at Γ (one valley, 0.19 eV lower).", "The undoped values hang on the gap, and the coefficient above all on the assumption that electrons and holes have the same relaxation time. At 300 and 600 K they hold only for a perfect crystal, since a real one's defects can outnumber so few carriers.", "The highest power factor is sought among the dopings of 10¹⁷ to 10²¹ per cm³ that give the coefficient the carriers' own sign, and leave the Fermi level within 0.5 eV of the gap. At 300 K it is still rising at one of those limits. At 300 and 600 K its coefficient is under 100 μV/K in size, so the carriers' own conduction of heat would leave a poor thermoelectric.", "The remaining notes are on the crystal's structure and ground state.", "In r²SCAN+rVV10, a gap as narrow as this crystal's is often half the real one, or less."]}, "run_times": {"this_property": ["r²SCAN single point, 2 runs (8 atoms): 12 s (48 k-points) and 16 s (200 k-points) on 4 vCPUs (Intel Xeon 6975P-C).", "r²SCAN single point with band energies, 2 runs (8 atoms, 135 k-points): 11 s (bands at 5 k-points) and 31 s (bands at 172 k-points) on 4 vCPUs.", "r²SCAN+SOC single point with band energies, 2 runs (8 atoms, 96 k-points): 95 s (bands at 58 k-points) and 2.2 min (bands at 135 k-points) on 4 vCPUs (Intel Xeon Platinum 8488C).", "r²SCAN+SOC single point with band energies (8 atoms, 96 k-points, bands at 156 k-points): 62 s on 16 vCPUs (Intel Xeon).", "r²SCAN+SOC single point with band energies (8 atoms, 96 k-points, bands at 53 k-points): 3 s on one H100 GPU.", "BoltzTraP2, band interpolation and Boltzmann transport (8 atoms, 10 bands, 370 irreducible k-points): 17 s on 4 vCPUs (AMD EPYC).", "BoltzTraP2, band interpolation and search for valleys (8 atoms, 10 bands, 370 irreducible k-points): 15 s on 4 vCPUs (Intel Xeon).", "Together these used 39 vCPU-minutes and 3 s of an H100."]}}